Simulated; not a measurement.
{"material": "amorphous Al₆₈Mg₂₂Si₁₀ oxide", "nominal_atomic_percent": {"Al": 27.87, "Mg": 9.02, "O": 59.02, "Si": 4.1}, "how_its_cells_were_made": "The learned potential PET-MAD-S 1.6 cooled 6 melts of about 100 atoms (starting temperature 3100 to 3400 K) at 68 to 74 K/ps, with its pressure corrected to DFT's, to 45% of their starting temperature, and then to 300 K in a few ps. VASP, in r²SCAN+rVV10 without spin, then relaxed each glass's atoms and volume at 0 K. Springs kept the hot anions from pairing. So fast a quench leaves more disorder than a real glass has, and the composition may really crystallise or unmix.", "cell": "Number 4 of 6. One cell's values scatter about the glass's.", "atoms_in_the_cell": {"Al": 28, "Mg": 9, "O": 59, "Si": 4}, "structure": {"method": "A learned potential's quench, last relaxed in r²SCAN+rVV10 by our DFT code.", "cubic_cell_side_angstrom": 10.459, "positions_angstrom": {"Al": [[3.5, 7.55, 0.35], [3.12, 9.51, 5.9], [5.89, 0.41, 3.5], [8.88, 9.17, 9.31], [0.87, 9.05, 0.8], [9.45, 4.53, 0.57], [6.07, 7.92, 2.37], [1.24, 7.1, 6.69], [5.34, 4.77, 5.65], [7.85, 2.15, 1.66], [1.24, 6.16, 1.84], [6.54, 5.2, 1.12], [3.22, 0.18, 10.32], [7.91, 5.34, 5.82], [3.4, 2.39, 4.23], [9.67, 3.57, 4.0], [1.13, 0.12, 8.26], [6.05, 7.9, 6.25], [1.86, 2.41, 9.24], [2.58, 4.16, 6.73], [3.87, 7.84, 8.29], [0.99, 1.24, 5.29], [8.86, 1.05, 4.14], [3.96, 4.63, 2.7], [1.5, 3.23, 1.55], [0.18, 8.56, 3.96], [9.33, 2.22, 9.52], [6.42, 0.01, 6.15]], "Mg": [[1.42, 5.42, 4.23], [8.93, 6.43, 2.96], [1.67, 5.49, 9.43], [5.02, 5.21, 8.78], [9.35, 9.24, 6.32], [4.7, 1.65, 8.46], [4.53, 2.31, 1.24], [6.72, 7.65, 9.4], [6.54, 0.19, 0.13]], "O": [[6.37, 5.89, 10.01], [1.76, 7.54, 0.77], [6.22, 1.4, 7.2], [1.95, 1.11, 3.77], [5.85, 9.11, 3.62], [7.84, 3.95, 1.06], [0.94, 9.52, 2.5], [3.44, 6.45, 9.35], [6.22, 1.39, 2.03], [9.58, 9.2, 0.56], [8.98, 8.4, 3.13], [4.53, 4.05, 4.32], [2.17, 3.88, 8.41], [1.51, 9.98, 9.96], [4.7, 7.4, 1.49], [5.48, 7.32, 7.81], [0.65, 3.91, 3.08], [4.89, 9.43, 6.27], [10.0, 2.26, 5.15], [5.71, 3.35, 8.62], [4.54, 1.09, 4.38], [7.12, 8.99, 1.3], [2.76, 5.82, 2.9], [7.42, 8.99, 6.33], [2.69, 9.13, 4.26], [6.36, 6.28, 5.47], [1.67, 5.51, 6.09], [8.13, 1.4, 0.05], [8.46, 2.62, 3.25], [10.02, 9.69, 8.09], [1.74, 4.8, 0.75], [10.1, 10.3, 4.77], [8.71, 7.42, 9.26], [4.2, 4.83, 6.92], [7.22, 0.7, 4.74], [4.82, 0.99, 10.25], [2.4, 2.11, 0.4], [7.21, 9.54, 9.15], [10.27, 2.94, 0.55], [2.72, 8.09, 6.98], [2.34, 2.76, 5.65], [5.1, 4.26, 1.45], [8.7, 0.41, 2.43], [3.86, 8.94, 9.68], [8.37, 2.76, 8.14], [3.26, 10.28, 1.7], [0.17, 7.96, 5.67], [0.59, 6.75, 8.28], [3.1, 3.04, 2.58], [2.85, 1.04, 8.57], [9.91, 5.95, 1.38], [7.0, 6.38, 2.4], [8.73, 6.02, 7.12], [6.85, 3.92, 6.27], [0.35, 1.69, 8.69], [0.56, 6.92, 3.36], [9.73, 4.88, 9.33], [8.97, 5.09, 4.49], [1.75, 0.1, 6.49]], "Si": [[8.57, 9.36, 1.9], [9.5, 6.23, 8.5], [2.38, 10.16, 3.04], [6.88, 2.87, 7.61]]}}, "density": {"method": "The volume that VASP's r²SCAN+rVV10 gave after the learned potential's quench.", "known_error": "It was 4% from the measured density (root mean square) in 45 oxide glasses and dense films.", "g_per_cm3": 2.95}, "thermal_conductivity": {"method": "Calculated by the harmonic theory of Allen and Feldman, in r²SCAN+rVV10 without spin, by our plane-wave PAW DFT code. That relaxed the cell's atoms again at its volume, to 0.003 eV/Å, and found its force constants by perturbation theory, at 500 eV and Γ. They were interpolated to 4×4×4 wavevectors, with the long-ranged forces of the Born charges. A mode's diffusivity sums its couplings to the others by the heat flux, and we gave that sum's delta function a Gaussian's standard deviation of 1.5 meV, which is four spacings of the lower half of the modes. The modes have Bose–Einstein statistics, and the structure is frozen at every temperature. Anharmonicity, the long free paths of sound waves, any electrons' heat and a film's interfaces are left out.", "known_error": "It usually reads low, and it failed its check on films. For about 55 bulk oxide glasses at room temperature, it gave a median 0.8 of the measured value, and 0.65 to 1.1 for eight in ten. About a quarter of those were measured as diffusivities, which we multiplied by our own heat capacities. For 19 oxide and nitride films the median was 0.8 too, but that range was 0.5 to 1.6, and it predicted the changes between one laboratory's films no better than assuming none. In–Zn and In–Ga–Zn oxides read 0.45 to 0.75, and no oxide of Hf or Zr could be checked. Other temperatures are nearly unchecked, and the cold values can be much lower still, as Si₃N₄'s was at 100 K.", "at_300_k_w_per_m_k": 1.4, "along_x_y_and_z_at_300_k_w_per_m_k": [1.38, 1.45, 1.35], "by_temperature_w_per_m_k": {"100 K": 0.579, "150 K": 0.885, "200 K": 1.11, "250 K": 1.28, "300 K": 1.4, "400 K": 1.55, "500 K": 1.63, "600 K": 1.69}}, "dielectric_response": {"method": "Perturbation theory in r²SCAN+rVV10 by our DFT code, on a shifted 2×2×2 mesh, with the ions' part from the harmonic modes at Γ. One soft mode can dominate that part in a cell.", "known_error": "These weren't themselves checked against measurements. In 356 oxide cells both constants were a median 2% above those of a method in VASP, whose static constant erred by about 25% against measured oxides. That one was 1.6 to 1.8 times too high for five of nine films with much La or Zr, and only 0.4 to 0.6 of the four highest measured constants, those of Nb₂O₅, SrTa₂O₆, LaLuO₃ and a bismuth borate.", "electronic_dielectric_constant": 2.71, "static_dielectric_constant": 8.3, "mean_born_charges_e": {"Al": 2.69, "Mg": 1.98, "O": -1.79, "Si": 3.11}}, "run_times": ["r²SCAN+rVV10 relaxation, perturbation theory with a field and Allen–Feldman sums in our DFT code (100 atoms): 330 s on 16 vCPUs (AMD EPYC)."]}